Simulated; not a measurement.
{"formula": "Ti4VS8", "space_group": "C2/m", "property": "band gap", "method": {"name": "HSE06, without phonons or spin–orbit coupling", "program": "dft", "known_error": "In our tests HSE06 left no gap in two magnets that are measured to have one of about 1 eV or more."}, "notes": ["The calculation keeps the crystal's symmetry, so it could miss a gap that needs orbitals or charges to order, or atoms to pair.", "The remaining notes are on the crystal's structure and ground state.", "Without a U, r²SCAN can turn an insulating sulfide or selenide with moments into a metal, as r²SCAN did GaV₄S₈ in our tests, though most such metals had no gap in HSE06 either.", "r²SCAN can give a metal moments that are too large, or that the real one lacks, and can choose the wrong order."], "caution": "The crystal's structure or ground state is in some doubt; see the notes after the results.", "structure": {"cell": {"a": 11.682, "b": 6.849, "c": 8.257, "beta": 134.31}, "sites": [["Ti", "4g", 0, 0.2616, 0], ["Ti", "4i", 0.2603, 0, 0.5078], ["V", "2c", 0, 0, 0.5], ["S", "4i", 0.0307, 0, 0.8267], ["S", "4i", 0.4578, 0, 0.1662], ["S", "8j", 0.2095, 0.2456, 0.6684]], "relaxed_in": "r²SCAN", "starting_structure": "a guess, made by putting other elements into another crystal's structure, and relaxing or resizing it with learned potentials"}, "values": {"band_gap_eV": 0.0}, "ground_state": {"method": "r²SCAN", "program": "dft", "energy_above_hull_meV_per_atom": 0, "band_gap_eV": 0.0, "magnetic_order": "antiferromagnetic"}, "notes_on_the_results": {"notes": ["The remaining notes are on the crystal's structure and ground state.", "Learned potentials relaxed some other structures of this formula and put them higher, and DFT didn't calculate them, so one may still be lower."]}, "run_times": {"this_property": ["HSE06 single point with band energies, 2 runs (26 atoms, 36 k-points, bands at 10 k-points, spin-polarised): 2.5 to 2.7 min each on 32 vCPUs (AMD EPYC).", "PBEsol+U single point, 2 runs (26 atoms, 9 k-points, spin-polarised): 17 to 22 s each on 4 vCPUs (AMD EPYC).", "PBEsol+U search for the lowest filling of the orbitals (26 atoms, 9 k-points, spin-polarised, light settings): 2.0 min on 4 vCPUs (AMD EPYC).", "Together these used 3.0 vCPU-hours."]}}